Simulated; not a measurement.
{"formula": "Na3OBr", "space_group": "Pm-3m", "property": "band gap", "method": {"name": "HSE06, without phonons or spin–orbit coupling, but for the values that name the coupling", "program": "dft", "known_error": "In our tests on 150 semiconductors to which it gave 1 to 4 eV, HSE06 missed the measured gap by 0.3 eV on average, and was up to about 1 eV too narrow in ionic ones."}, "structure": {"cell": {"a": 4.536}, "sites": [["Na", "3c", 0, 0.5, 0.5], ["O", "1b", 0.5, 0.5, 0.5], ["Br", "1a", 0, 0, 0]], "relaxed_in": "r²SCAN", "starting_structure": "a calculated one from the Materials Project"}, "values": {"band_gap_eV": 3.38, "gap_type": "direct", "valence_top_at": "Γ", "conduction_bottom_at": "Γ", "least_direct_gap_eV": 3.38, "band_gap_with_spin_orbit_eV": 3.37}, "ground_state": {"method": "r²SCAN", "program": "dft", "energy_above_hull_meV_per_atom": 0, "band_gap_eV": 2.61, "magnetic_order": "none"}, "notes_on_the_results": {"notes": ["The gap with spin–orbit coupling is HSE06's, less the 0.01 eV that the coupling takes from the gap in r²SCAN on this structure."]}, "run_times": {"this_property": ["HSE06 single point with band energies (5 atoms, 5×5×5 k-mesh, bands at 3 k-points): 4 s on 16 vCPUs (AMD EPYC).", "r²SCAN+SOC single point with band energies (5 atoms, 5×5×5 k-mesh, with a search for the band edges over many further k-points): 4 s on 16 vCPUs (AMD EPYC).", "Together these used 2.1 vCPU-minutes.", "Of these, the runs added for a study of the band edges with spin–orbit coupling (methods run: r²SCAN+SOC) used 64 vCPU-seconds.", "A calculation may also rest on runs that weren't added for it."]}}